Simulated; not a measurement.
{"property": "core-level binding energies and their shifts (XPS)", "surface": "hydroxylated monoclinic HfO₂(001), with 7.6 bridging OH per nm²", "species": "Hacac (acetylacetone (enol)), adsorbed whole. 1 of its O is bonded to 1 Hf of the surface. It donates 1 hydrogen bond.", "structure_from": "r²SCAN+rVV10 in our DFT code relaxed it, after a search with a learned potential. It's the lowest structure found in which the adsorbate stays whole, but the search also met a lower product of a reaction. In that functional it lies at -1.21 eV from the clean slab and the free adsorbate.", "series": ["Core levels after adsorption of Hacac on hydroxylated HfO₂, changing its form and face", "Core levels after adsorption of Hacac on monoclinic HfO₂(001), changing how the surface is ended"], "slab": "The slab was cut from the bulk crystal, with 4 trilayers, of which the lowest is held. Water was split on it, at places that were sought with the learned potential PET-MAD and ranked in r²SCAN+rVV10. Its back has the same ending, which is held too. Here its cell has 24 H, 74 O, 32 Hf and 5 C in all, on 1.06 nm², which makes 0.95 of the added species per nm².", "definition": "A binding energy is the energy that takes one electron out of that atom's core shell, with the other electrons relaxed and the nuclei held, as in the main line of an X-ray photoelectron spectrum (XPS). It counts from the clean face's vacuum level, with the substrate's own lines held where they are on the clean face, as spectra are aligned in practice. A measured spectrum counts from the sample's Fermi level, and so lies several eV lower, so it's the distances between the lines here, the substrate's included, that compare with one. A shift is this line less the other, so that a positive one is a higher binding energy. Its initial-state part is the change in the depth of the shell's Kohn–Sham level without a hole, and its final-state part is the rest, which is negative where the hole is better screened. Satellites, multiplets and vibrations are left out.", "method": "Plane-wave PAW DFT in VASP 6.6.1, in r²SCAN, HSE06 and PBEsol, all on that one structure, with a cutoff of 450 eV, real-space projectors, Gaussian smearing of 0.05 eV, the Γ point, and the Coulomb kernel cut off across the vacuum. The PAW files are H, O, Hf_sv_GW and C. Each energy is the difference of two self-consistent total energies, with and without the hole (ΔSCF). The hole is spherical and has no spin, and the rest of the core is frozen. The runs have no spin. The electron leaves the slab. Our own classical correction turns the thin slab, with a hole in every cell, into a thick solid with one hole. It treats the hole as a charge in a layered dielectric (after Komsa and Pasquarello, Phys. Rev. Lett. 110, 095505, 2013), whose permittivity is the slab's own answer to a field in r²SCAN. With a hole the bands' fillings are held, with few or no empty bands, so VASP's warnings of too few bands and of their order are expected. The energy is minimised until a step gains under 3 meV, or for at most 16 steps (twice, if those still gain over 30), in PBEsol from the ground state's orbitals, and then in each other functional from the last one's. That aims at the state which grows out of the ground state, though where the hole pulls an empty level down, electrons can drift into it. Charges are Bader's, from critic2, and count the hole's own. They're only a rough guide to a shift, since a hole makes its atom's basin swell, and the border between two atoms of one element moves easily. So a species' gain of Bader electrons overstates what the hole draws from the slab, most of all where its atom is bonded to the surface. A bond here is a distance within about 0.4 Å of the sum of two covalent radii.", "scale": "The calculation gives only differences, so each functional is made to match one measured line of each element, which no shift depends on: O 1s at 539.9 eV in H2O gas (as given by Ozaki et al., 2016); C 1s at 290.84 eV in CH4 gas (as given by Wang and Chong, 2025); Hf 4f7/2 at 14.2 eV from the Fermi level in hafnium (as given by the X-Ray Data Booklet), with HSE06 made to match r²SCAN on HfCl4 gas instead. ", "known_errors": "Our lab check was on OH, water and small molecules on oxides, half of them on TiO₂. r²SCAN missed 14 measured shifts between two lines of one element in one sample by 0.30 eV on average, or 11% of their mean size (HSE06 by 0.31 eV and PBEsol by 0.29 eV), and by 1.1 at most, and had the right sign in 14 of the 14 of 0.2 eV or more. It missed 4 distances between lines of unlike elements by 0.34 eV on average, or 0.16% (HSE06 by 0.26 eV and PBEsol by 0.53 eV), and by 0.5 at most. That met our own marks. It had no case like this one, with such a species on this sort of substrate, so these values' errors may be larger. A transition metal's own line in a compound is less sure: r²SCAN missed 6 measured shifts of Ti, Cr, Fe and Co between gases by 0.45 eV on average, or 18% (HSE06 by 0.30 eV). The scale of Hf is set in a metallic crystal, and carries over to other materials less well. On such scales r²SCAN's binding energies of gases were off from measurements by -0.1 to +0.1 eV for Sn, -1.2 to -0.3 eV for Ti, -1.1 to -0.3 eV for Cr, +0.3 to +0.4 eV for Fe and +0.2 to +0.9 eV for Co (at most 0.3%), and no other element was tested. A distance between such a line and another element's has that error too, and shifts between like compounds should be surer. On the molecules by which we chose the PAW files, r²SCAN's shifts differed on average from those of all-electron PySCF, whose whole core relaxes, by 0.03 eV for O (2%; 8 molecules; 0.05 eV in the final-state part alone), 0.05 eV for C (1%; 10 molecules; 0.03 eV in the final-state part alone) and 0.04 eV for Hf (2%; 3 molecules; 0.25 eV in the final-state part alone). In tests on a few insulators and semiconductors, a line moved by 0.03 eV on average and 0.16 at most with the holes twice as far apart, at the same coverage (21 holes, in PBEsol); by 0.03 eV on average and 0.10 at most with a thicker slab (9 holes, in PBEsol); by 0.01 eV on average and 0.08 at most with a finer k-mesh (15 holes, in PBEsol); by 0.03 eV on average and 0.13 at most with a cutoff of 600 eV and exact projectors (9 holes, in r²SCAN). Between our thin slabs of one compound, the distance of the substrate's own lines from each other varies by up to about 0.4 eV (0.7 in SrTiO₃). No shift of a surface species from a free molecule was checked against measurements, and such a one also has the error of the face's vacuum level. The lines are for this coverage, and include the field of the species in the other cells. In three PBEsol tests outside metals, a quarter of the coverage moved a line by 0.14 to 0.37 eV, or 14 to 27% of the species' change to the vacuum level. A line also depends on its structure: bonds 0.02 Å shorter moved one molecule's Hf 4f by 0.22 eV.", "substrate": {"about": "Its own lines are of a hole on one atom near the clean slab's middle, which is only 5 Å under its outermost atoms, moved by their initial-state shifts to the mean of that element's atoms there.", "binding_energy_eV": {"Hf 4f7/2": {"r²SCAN": 21.39, "HSE06": 21.39, "PBEsol": 21.0}, "O 1s": {"r²SCAN": 535.3, "HSE06": 535.31, "PBEsol": 535.4}}, "standard_deviation_of_those_atoms'_levels_in_r²SCAN_eV": {"Hf": 0.03, "O": 0.16}, "electronic_permittivity_in_the_slab's_middle_in_r²SCAN": 4.3, "change_of_the_vacuum_level_from_the_clean_face's_in_r²SCAN_eV": -0.95}, "lines": [{"line": "O 1s", "atom": "O1", "which_is": "O in Hacac, bonded to C, and to Hf of the surface", "atoms_like_it_with_itself": 1, "bond_lengths_ang": {"C": [1.27], "surface Hf": [2.29]}, "height_over_the_clean_face's_outermost_heavy_atom_ang": 0.9, "binding_energy_eV": {"r²SCAN": 536.94, "HSE06": 536.92, "PBEsol": 536.96}, "shifts": [{"from": "the substrate's own line", "eV": {"r²SCAN": 1.64, "HSE06": 1.61, "PBEsol": 1.56}, "initial-state_part_in_r²SCAN_eV": 0.96, "final-state_part_in_r²SCAN_eV": 0.68}, {"from": "free Hacac's O bonded to C", "eV": {"r²SCAN": -0.27, "HSE06": -0.26, "PBEsol": -0.37}, "initial-state_part_in_r²SCAN_eV": 1.08, "final-state_part_in_r²SCAN_eV": -1.35}], "in_r²SCAN": {"bader_charge_without_and_with_the_hole_e": [-1.24, -0.74], "species'_gain_of_bader_electrons_with_the_hole": 0.14, "correction_for_the_hole's_images_already_included_eV": 3.54}}, {"line": "C 1s", "atom": "C2", "which_is": "C in Hacac, bonded to O and 2 C", "atoms_like_it_with_itself": 2, "bond_lengths_ang": {"O": [1.27], "C": [1.42, 1.5]}, "height_over_the_clean_face's_outermost_heavy_atom_ang": 2.1, "doubt": "Its energy was slow to settle, probably as electrons drifted into a level that the hole pulls down. So every functional's value may include some or all of that transfer, and a measured line may be split, or lie higher. ", "binding_energy_eV": {"r²SCAN": 292.5, "HSE06": 292.78, "PBEsol": 292.38}, "shifts": [{"from": "free Hacac's C bonded to O and 2 C (the mean of 2 such atoms, at 292.87 eV in r²SCAN)", "eV": {"r²SCAN": -0.37, "HSE06": -0.27, "PBEsol": -0.47}, "initial-state_part_in_r²SCAN_eV": 0.89, "final-state_part_in_r²SCAN_eV": -1.26}], "in_r²SCAN": {"bader_charge_without_and_with_the_hole_e": [0.79, -0.31], "species'_gain_of_bader_electrons_with_the_hole": 0.17, "range_of_the_like_atoms'_initial-state_shifts_from_this_one_eV": [0.0, 0.09], "correction_for_the_hole's_images_already_included_eV": 3.63}}, {"line": "O 1s", "atom": "O3", "which_is": "O in Hacac, bonded to H and C", "atoms_like_it_with_itself": 1, "bond_lengths_ang": {"H": [1.05], "C": [1.29]}, "hydrogen_bonds": ["donated to O, 1.44 Å from the H"], "height_over_the_clean_face's_outermost_heavy_atom_ang": 2.1, "binding_energy_eV": {"r²SCAN": 538.02, "HSE06": 537.99, "PBEsol": 537.98}, "shifts": [{"from": "the substrate's own line", "eV": {"r²SCAN": 2.71, "HSE06": 2.68, "PBEsol": 2.57}, "initial-state_part_in_r²SCAN_eV": 1.62, "final-state_part_in_r²SCAN_eV": 1.09}, {"from": "free Hacac's O bonded to H and C", "eV": {"r²SCAN": -0.67, "HSE06": -0.67, "PBEsol": -0.74}, "initial-state_part_in_r²SCAN_eV": 0.68, "final-state_part_in_r²SCAN_eV": -1.35}], "in_r²SCAN": {"bader_charge_without_and_with_the_hole_e": [-1.27, -0.75], "species'_gain_of_bader_electrons_with_the_hole": 0.15, "correction_for_the_hole's_images_already_included_eV": 3.61}}, {"line": "C 1s", "atom": "C4", "which_is": "C in Hacac, bonded to 3 H and C", "atoms_like_it_with_itself": 1, "bond_lengths_ang": {"H": [1.09, 1.09, 1.09], "C": [1.5]}, "height_over_the_clean_face's_outermost_heavy_atom_ang": 2.5, "binding_energy_eV": {"r²SCAN": 290.11, "HSE06": 290.2, "PBEsol": 290.04}, "shifts": [{"from": "free Hacac's C bonded to 3 H and C (the one at 290.88 eV in r²SCAN, 1.50 Å from its heavy neighbour)", "eV": {"r²SCAN": -0.77, "HSE06": -0.74, "PBEsol": -0.84}, "initial-state_part_in_r²SCAN_eV": 0.34, "final-state_part_in_r²SCAN_eV": -1.11}], "in_r²SCAN": {"bader_charge_without_and_with_the_hole_e": [-0.01, -1.14], "species'_gain_of_bader_electrons_with_the_hole": 0.1, "correction_for_the_hole's_images_already_included_eV": 3.66}}, {"line": "C 1s", "atom": "C5", "which_is": "C in Hacac, bonded to 3 H and C", "atoms_like_it_with_itself": 1, "bond_lengths_ang": {"H": [1.09, 1.09, 1.09], "C": [1.5]}, "height_over_the_clean_face's_outermost_heavy_atom_ang": 4.4, "binding_energy_eV": {"r²SCAN": 290.94, "HSE06": 291.02, "PBEsol": 290.86}, "shifts": [{"from": "free Hacac's C bonded to 3 H and C (the one at 291.21 eV in r²SCAN, 1.49 Å from its heavy neighbour)", "eV": {"r²SCAN": -0.27, "HSE06": -0.22, "PBEsol": -0.34}, "initial-state_part_in_r²SCAN_eV": 0.61, "final-state_part_in_r²SCAN_eV": -0.88}], "in_r²SCAN": {"bader_charge_without_and_with_the_hole_e": [0.07, -1.1], "species'_gain_of_bader_electrons_with_the_hole": 0.1, "correction_for_the_hole's_images_already_included_eV": 3.94}}, {"line": "C 1s", "atom": "C6", "which_is": "C in Hacac, bonded to H and 2 C", "atoms_like_it_with_itself": 1, "bond_lengths_ang": {"H": [1.08], "C": [1.38, 1.42]}, "height_over_the_clean_face's_outermost_heavy_atom_ang": 3.1, "binding_energy_eV": {"r²SCAN": 289.81, "HSE06": 289.86, "PBEsol": 289.83}, "shifts": [{"from": "free Hacac's C bonded to H and 2 C", "eV": {"r²SCAN": -0.33, "HSE06": -0.3, "PBEsol": -0.41}, "initial-state_part_in_r²SCAN_eV": 0.74, "final-state_part_in_r²SCAN_eV": -1.07}], "in_r²SCAN": {"bader_charge_without_and_with_the_hole_e": [0.07, -1.25], "species'_gain_of_bader_electrons_with_the_hole": 0.12, "correction_for_the_hole's_images_already_included_eV": 3.73}}, {"line": "Hf 4f7/2", "atom": "Hf7", "which_is": "surface Hf bonded to 6 O, and to O of the species", "atoms_like_it_with_itself": 1, "bond_lengths_ang": {"O": [1.98, 2.06, 2.13, 2.16, 2.18, 2.28], "species O": [2.29]}, "height_over_the_clean_face's_outermost_heavy_atom_ang": -1.1, "binding_energy_eV": {"r²SCAN": 21.41, "HSE06": 21.42, "PBEsol": 21.02}, "shifts": [{"from": "the substrate's own line", "eV": {"r²SCAN": 0.02, "HSE06": 0.04, "PBEsol": 0.02}, "initial-state_part_in_r²SCAN_eV": -0.13, "final-state_part_in_r²SCAN_eV": 0.15}], "in_r²SCAN": {"bader_charge_without_and_with_the_hole_e": [2.65, 2.8], "correction_for_the_hole's_images_already_included_eV": 3.14}}], "agreement_of_the_functionals": {"shifts_whose_sign_they_agree_on": 8, "shifts_whose_sign_they_disagree_on": 0, "other_shifts_within_0.1_eV_of_zero_in_one_or_more": 1, "their_mean_span": "0.11 eV, or 13% of the shifts' mean size"}, "clean_face's_top_atoms'_binding_energies_in_r²SCAN_eV": ["O bonded to H and 2 Hf, 0.0 Å deep: 536.45", "Hf bonded to 6 O, 1.2 Å deep: 21.38", "Hf bonded to 7 O, 1.5 Å deep: 21.54", "O bonded to 2 Hf, 0.3 Å deep: 534.67", "O bonded to 3 Hf, 1.7 Å deep: 535.20", "O bonded to 4 Hf, 2.8 Å deep: 535.68", "O bonded to H and 2 Hf, 0.7 Å deep: 536.60"], "structure": {"about": "In Å, with z along the outward normal. The atoms with lines are numbered, and the rest of the species and the slab's nearest atoms follow.", "cell_ang": [[10.179, 0.0, 0.0], [0.0, 10.368, 0.0], [0.0, 0.0, 27.0]], "atoms": ["O1 0.00 0.00 0.00", "C2 -0.35 0.12 1.21", "O3 2.74 0.60 1.25", "C4 -1.78 -0.14 1.60", "C5 2.59 1.10 3.50", "C6 0.54 0.50 2.24", "Hf7 -0.97 -0.69 -1.96", "C 1.90 0.71 2.23", "H -2.13 -1.05 1.12", "H -2.40 0.67 1.20", "H -1.90 -0.19 2.68", "H 0.08 0.62 3.21", "H 3.08 2.07 3.35", "H 1.91 1.17 4.34", "H 3.38 0.38 3.72", "H 2.48 0.42 0.24", "O 2.73 0.32 -1.17", "O -2.53 0.27 -1.22", "O 0.26 0.81 -2.65", "O -1.52 -2.17 -3.39", "H 1.36 -1.36 -0.99", "O -1.84 -2.31 -0.83", "O 0.84 -1.87 -1.64", "O -2.01 0.34 -3.71", "H 3.86 2.25 -0.45", "H -1.14 2.20 -0.55", "H -1.27 -2.99 -0.45", "H 6.54 -1.03 -1.26", "O 3.29 2.87 -0.91", "Hf 2.02 1.82 -2.38", "O 3.27 -2.29 -0.89", "Hf 4.10 -0.76 -2.12", "O -1.77 2.82 -0.93", "Hf -3.08 1.80 -2.38", "Hf -3.03 -3.37 -2.34", "Hf -0.45 1.43 -4.62", "O 5.91 -1.73 -1.59", "Hf -2.65 -1.18 -5.04"]}, "run_times": ["the ground state of a slab in VASP, in PBEsol and then r²SCAN and then HSE06, with its answer to a field (135 atoms): 2,231 s on 16 vCPUs (Intel Xeon).", "a core hole of a slab in VASP, in PBEsol and then r²SCAN and then HSE06, 7 runs (135 atoms): 1,453 to 2,490 s each on 16 vCPUs (AMD EPYC, Intel Xeon)."]}